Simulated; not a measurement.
{"formula": "Sr2Ni4ZnGe3", "space_group": "P-4m2", "property": "plasma frequency and Fermi velocity", "method": {"name": "r²SCAN", "program": "The DFT code and BoltzTraP2 26.3.1", "known_error": "In our tests on 28 metals, its plasma frequencies missed the measured ones by 13% in the median and were mostly too high, most of all in the magnets Fe and FeSn, at 1.7 and 2.6 times the measured."}, "notes": ["BoltzTraP2 interpolated the bands from 1904 irreducible k-points. The sums over the Fermi surface are at 300 K, without spin–orbit coupling. The plasma frequency is Drude's, unscreened. All electrons are taken to have one mean free path λ, which isn't calculated. Correlations that make electrons heavier are left out."], "structure": {"cell": {"a": 4.219, "c": 9.672}, "sites": [["Sr", "2g", 0, 0.5, 0.2484], ["Ni", "1a", 0, 0, 0], ["Ni", "1b", 0.5, 0.5, 0], ["Ni", "2g", 0, 0.5, 0.6258], ["Zn", "1c", 0.5, 0.5, 0.5], ["Ge", "1d", 0, 0, 0.5], ["Ge", "2g", 0, 0.5, 0.8808]], "relaxed_in": "r²SCAN", "starting_structure": "a calculated one from the Alexandria database"}, "values": {"plasma_frequency_eV": 4.23, "rms_fermi_velocity_1e5_m_per_s": 4.33, "resistivity_times_mean_free_path_1e-16_ohm_m2": 12.8, "lowest_plasma_frequency_eV": 3.32, "highest_plasma_frequency_eV": 4.62, "resistivity_times_mean_free_path_along_best_axis_1e-16_ohm_m2": 10.4, "resistivity_times_mean_free_path_along_worst_axis_1e-16_ohm_m2": 23.9}, "ground_state": {"method": "r²SCAN", "program": "dft", "energy_above_hull_meV_per_atom": 52, "magnetic_order": "none"}, "notes_on_the_results": {"notes": ["The plasma frequency is 4.62 eV in the ab plane and 3.32 along c, with a root mean square of 4.23. On their own k-mesh, these sums have 0.63 states per eV and atom at the Fermi level.", "The resistivity times λ is 10.4 × 10⁻¹⁶ Ω m² in the ab plane and 23.9 along c, with a harmonic mean of 12.8."]}, "run_times": {"this_property": ["r²SCAN single point with band energies (10 atoms, 256 k-points, bands at 56 k-points): 28 s on 4 vCPUs (AMD EPYC).", "r²SCAN single point with band energies, 9 runs (10 atoms, 256 k-points): from 16 s (bands at 126 k-points) to 60 s (bands at 952 k-points) on 16 vCPUs, summing to 4.5 min.", "BoltzTraP2, band interpolation and Boltzmann transport, 5 runs (10 atoms, 8 bands): from 4 s (300 irreducible k-points) to 29 s (1,904 irreducible k-points) on 4 vCPUs (AMD EPYC), summing to 52 s.", "Together these used 78 vCPU-minutes."]}}